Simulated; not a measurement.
{"formula": "MnPd3Zn", "space_group": "Cmcm", "property": "plasma frequency and Fermi velocity", "method": {"name": "r²SCAN", "program": "The DFT code and BoltzTraP2 26.3.1", "known_error": "In our tests on 28 metals, its plasma frequencies missed the measured ones by 13% in the median and were mostly too high, most of all in the magnets Fe and FeSn, at 1.7 and 2.6 times the measured."}, "notes": ["BoltzTraP2 interpolated the bands from 643 irreducible k-points. The sums over the Fermi surface are at 300 K, without spin–orbit coupling. The plasma frequency is Drude's, unscreened. All electrons are taken to have one mean free path λ, which isn't calculated. Correlations that make electrons heavier are left out.", "These are the figures of the magnetic order that is given, and can change much with that order.", "The remaining notes are on the crystal's structure and ground state.", "r²SCAN can give a metal moments that are too large, or that the real one lacks, and can choose the wrong order."], "values": {"plasma_frequency_eV": 4.35, "rms_fermi_velocity_1e5_m_per_s": 6.35, "resistivity_times_mean_free_path_1e-16_ohm_m2": 17.7, "lowest_plasma_frequency_eV": 4.1, "highest_plasma_frequency_eV": 4.76, "resistivity_times_mean_free_path_along_best_axis_1e-16_ohm_m2": 15.4, "resistivity_times_mean_free_path_along_worst_axis_1e-16_ohm_m2": 19.4}, "structure": {"cell": {"a": 4.084, "b": 17.469, "c": 4.061}, "sites": [["Mn", "4c", 0, 0.1505, 0.25], ["Pd", "4c", 0, 0.5556, 0.25], ["Pd", "4c", 0, 0.7503, 0.25], ["Pd", "4c", 0, 0.9434, 0.25], ["Zn", "4c", 0, 0.3495, 0.25]], "relaxed_in": "r²SCAN", "starting_structure": "a calculated one from the Alexandria database"}, "ground_state": {"method": "r²SCAN", "program": "dft", "energy_above_hull_meV_per_atom": 31, "magnetic_order": "antiferromagnetic"}, "notes_on_the_results": {"notes": ["The plasma frequency is 4.76 eV along a, 4.17 along c and 4.10 along b, with a root mean square of 4.35. On their own k-mesh, these sums have 0.26 states per eV and atom at the Fermi level.", "The resistivity times λ is 15.4 × 10⁻¹⁶ Ω m² along a, 18.7 along c and 19.4 along b, with a harmonic mean of 17.7."]}, "run_times": {"this_property": ["r²SCAN single point with band energies, 6 runs (10 atoms, 576 k-points, spin-polarised): from 35 s (bands at 102 k-points) to 65 s (bands at 320 k-points) on 16 vCPUs (AMD EPYC), summing to 5.3 min.", "BoltzTraP2, band interpolation and Boltzmann transport, 3 runs (10 atoms, 10 bands): from 13 s (102 irreducible k-points) to 15 s (643 irreducible k-points) on 4 vCPUs (AMD EPYC), summing to 41 s.", "Together these used 88 vCPU-minutes."]}}